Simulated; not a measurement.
{"formula": "RbCuHgCl4", "space_group": "P2_1/m", "property": "electric field gradients and quadrupole couplings", "method": {"name": "r²SCAN+rVV10", "program": "dft", "known_error": "These runs use's own PAW data, which differ from the ground state's."}, "notes": ["The gradients are for atoms at rest. Vzz is the tensor's principal value of largest size. A coupling is the size of eQVzz/h, for the isotope's tabulated quadrupole moment Q (Stone, IAEA, INDC(NDS)-0833, 2021). A site's number counts its element's sites in the structure's order.", "Spin–orbit coupling is left out, which can move the gradients at and beside Hg. In our tests it moved some heavy elements' by next to nothing, and Bi's in Bi₂Se₃ by over half.", "We haven't compared a gradient at Hg with measurement, so the known error doesn't cover it.", "The remaining notes are on the crystal's structure and ground state.", "r²SCAN binds monovalent Cu in halides too weakly against divalent Cu and the metal, by 0.3 to 0.5 eV for each Cu atom in our tests against measurement. So it makes the real CuCl, CuBr and CuI unstable, and halides with less Cu too stable.", "r²SCAN+rVV10 puts Cu's and Ag's filled d levels too high, so such a compound's gap is typically 1 to 2 eV too narrow, and can close."], "caution": "Some of these results are doubtful; see the notes after them.", "values": {"sites": {"Rb": {"Vzz_1e21_V_per_m2": -1.48, "asymmetry": 0.94, "isotope": "87Rb", "quadrupole_coupling_size_MHz": 4.76, "highest_NQR_line_MHz": 2.71}, "Cu": {"Vzz_1e21_V_per_m2": 8.8, "asymmetry": 0.4, "isotope": "63Cu", "quadrupole_coupling_size_MHz": 46.8, "highest_NQR_line_MHz": 24.0}, "Hg": {"Vzz_1e21_V_per_m2": -32.9, "asymmetry": 0.04, "Vzz_axis": "along its bonds to Cl and Cu", "isotope": "201Hg", "quadrupole_coupling_size_MHz": 308, "highest_NQR_line_MHz": 154}, "Cl1": {"Vzz_1e21_V_per_m2": 15.6, "asymmetry": 0.66, "isotope": "35Cl", "quadrupole_coupling_size_MHz": 30.8, "highest_NQR_line_MHz": 16.5}, "Cl2": {"Vzz_1e21_V_per_m2": 5.95, "asymmetry": 0.85, "isotope": "35Cl", "quadrupole_coupling_size_MHz": 11.7, "highest_NQR_line_MHz": 6.54}, "Cl3": {"Vzz_1e21_V_per_m2": 12.0, "asymmetry": 0.33, "isotope": "35Cl", "quadrupole_coupling_size_MHz": 23.7, "highest_NQR_line_MHz": 12.1}}}, "structure": {"cell": {"a": 5.704, "b": 7.273, "c": 8.833, "beta": 106.15}, "sites": [["Rb", "2e", 0.2257, 0.25, 0.4209], ["Cu", "2e", 0.2009, 0.25, 0.8081], ["Hg", "2e", 0.6515, 0.25, 0.9395], ["Cl", "2e", 0.0919, 0.25, 0.0468], ["Cl", "2e", 0.8075, 0.25, 0.6386], ["Cl", "4f", 0.3462, 0.5274, 0.7695]], "relaxed_in": "r²SCAN+rVV10", "starting_structure": "a calculated one from the Alexandria database"}, "ground_state": {"method": "r²SCAN+rVV10", "program": "dft", "energy_above_hull_meV_per_atom": 40, "magnetic_order": "none"}, "notes_on_the_results": {"notes": ["Where the asymmetry is near 1, Vzz's sign and axis say little."]}, "run_times": {"this_property": ["r²SCAN+rVV10 single point with electric field gradients (14 atoms, 126 k-points): 36 s on 4 vCPUs (Intel Xeon)."]}}